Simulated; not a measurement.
{"reaction": "IrCl(cod) + SiH4 → IrH(cod) + SiH3Cl", "what": "Exchange of Cl in chloro(1,5-cyclooctadiene)iridium with SiH4, giving the hydride and SiH3–Cl, in the gas", "ligands": {"cod": "1,5-cyclooctadiene"}, "about": "Each species is calculated as one uncharged molecule in vacuum, in its lowest form found, whatever its form in a real solid, liquid or vapour. Molecules are chosen to fill series, and some have never been made.", "series": ["Exchange of Cl in IrCl(cod) with a co-reactant, in the gas"], "method": {"program": "The DFT code, in Gaussian basis sets, with all electrons and scalar relativity (X2C).", "structures": "Shapes, conformers and spins were searched with the learned potential OrbMol-v2. The lowest few of each spin were then relaxed in PBE0-D3(BJ), which also gave the harmonic vibrations. That used x2c-TZVPPall on C and H, and the energies' basis on other atoms.", "energies": "Single points on those structures, each with a search for lower electronic states, in x2c-TZVPPall (quadruple zeta from K on) with added diffuse functions, and with no counterpoise correction. Open shells are unrestricted, and so is a singlet where that lowers it. Each species has the spin that is lowest in ωB97M-V, which is the main method. ωB97M(2) is a double hybrid. Its second-order term can fail badly for a partly filled d shell, above all in the first row.", "CCSD(T)": "On restricted Hartree–Fock orbitals, in x2c-TZVPPall, plus MP2's change on going to x2c-QZVPPall with added diffuse functions. Hf to Hg instead have cc-pwCVTZ-PP and cc-pwCVQZ-PP, with core potentials. The valence is correlated, with any shells just under it, and the rest is frozen. It isn't extrapolated to a complete basis.", "thermal_terms": "An ideal gas at 1 bar, of rigid rotors with PBE0-D3(BJ)'s unscaled harmonic vibrations. The entropy of modes under about 100 cm⁻¹ is damped by Grimme's formula. Only one conformer counts, so entropies and free energies of floppy molecules are rough. All the methods share these terms, and the spin–orbit shift.", "charges_and_bond_orders": "Intrinsic charges and spin populations come from the DFT code's own form of intrinsic atomic orbitals, and bond orders are Wiberg–Mayer indices in similar orbitals.", "spin_orbit_coupling": "Its shift is that of self-consistent two-component PBE0, in a triple-zeta basis with spin–orbit core potentials on heavy atoms. A light degenerate radical has its first-order lowering instead, and a free F, Cl or Br atom has its hydride's shift plus that lowering (an atom's from the DFT code's built-in PBE atom)."}, "check_against_measurements": "This reaction counts as unchecked, as the check had too few cases like it. On 30 measured exchange enthalpies (nearly all the mean, per ligand, of replacing all of a centre's halides, methyls or hydrides with HF or water), ωB97M-V is off by a mean of 5 kJ/mol (11%), and passes the marks that were set beforehand.", "check_of_the_search": "Of 139 random reactions that were searched again, with 2.5 times the effort and other random starts, 0 of 263 species and 2 of 32 saddles came out over 4 kJ/mol lower. The largest fall in a barrier was 41 kJ/mol (13%). The reaction enthalpies moved by a mean of 0.1 kJ/mol (0.04%). That leaves out 1 whose repeat hadn't ended.", "products_less_reactants": {"enthalpy_at_298_K_kJ_per_mol": {"ωB97M-V": 47.4, "PBE0-D3(BJ)": 51.0, "r²SCAN-D4": 51.5, "ωB97M(2)": 55.5, "CCSD(T)": 51.6}, "agreement": "The 5 values agree on its sign. They span 8 kJ/mol, or 17% of ωB97M-V's.", "its_parts_kJ_per_mol": {"ωB97M-V electronic energy": 49.0, "spin–orbit shift": -1.1, "PBE0-D3(BJ) zero-point energy": 2.4, "heating to 298 K": -2.8}, "PBE0-D3(BJ)_entropy_at_298_K_J_per_mol_K": 16, "ωB97M-V_Gibbs_energy_at_1_bar_kJ_per_mol": {"298 K": 43, "500 K": 38, "700 K": 34}, "D3(BJ)_dispersion's_part_of_PBE0's_value_kJ_per_mol": 2.8}, "barrier": {"path": "One step, in the reactant's spin, in which one molecule of silane passes a hydrogen to the centre and takes the ligand, through a four-membered ring. No other mechanism was searched, and one may be faster. Oxidative addition followed by reductive elimination, a common path on a centre with d electrons to spare, wasn't searched.", "no_result": "In 32 tries the learned potential OrbMol-v2 found no saddle point that joins these reactants and products. That doesn't show that there is none."}, "species": [{"species": "IrCl(cod)", "name": "chloro(1,5-cyclooctadiene)iridium", "formula": "C8H12ClIr", "spin": "singlet", "spins_tried": ["singlet", "triplet"], "starts_relaxed": {"by the learned potential": 46, "by DFT, until clearly higher": 2}, "in_PBE0-D3(BJ)": {"bonds_to_the_centre": [{"ligand": "Cl", "count": 1, "distances_Å": {"Ir–Cl": 2.269}, "bond_order": 0.57, "relaxed_force_constant_N_per_m": 218, "ligand's_intrinsic_charge_e": -0.53}, {"ligand": "cod", "count": 1, "binds": "by 4 of its 4 possible donor atoms", "distances_Å": {"Ir–C": [2.041, 2.045, 2.084, 2.104]}, "sum_of_those_bonds'_orders": 2.62, "ligand's_intrinsic_charge_e": -0.11}], "angles_degrees": {"Cl–Ir–cod": [145]}, "centre's_charge_e": {"intrinsic": 0.63, "Bader": 0.57}, "dipole_moment_D": 4.38, "highest_filled_level_eV": -6.33, "orbital_gap_eV": 4.27, "zero_point_energy_kJ_per_mol": 484.7, "entropy_at_298_K_J_per_mol_K": 414, "strongest_harmonic_infrared_bands_[cm⁻¹,km/mol]": [[359, 36], [3030, 68], [3072, 62], [3109, 39], [3124, 39]], "atoms_Å": "Ir 0.000 0.000 0.000; Cl -0.595 -2.079 0.685; C 1.963 1.672 -1.625; C 2.674 0.368 -1.256; C 2.015 -0.316 -0.089; C 1.662 0.338 1.144; C 1.971 1.796 1.428; C 0.788 2.691 1.051; C -0.040 2.083 -0.055; C 0.490 1.598 -1.278; H 2.420 2.522 -1.115; H 2.078 1.865 -2.693; H 3.737 0.537 -1.046; H 2.635 -0.321 -2.103; H 2.214 -1.384 -0.025; H 1.616 -0.302 2.022; H 2.202 1.915 2.487; H 2.872 2.087 0.885; H 1.129 3.696 0.779; H 0.138 2.810 1.921; H -1.079 2.415 -0.071; H -0.186 1.585 -2.131"}}, {"species": "SiH4", "name": "silane", "formula": "H4Si", "smiles": "[SiH4]", "spin": "singlet"}, {"species": "IrH(cod)", "name": "(1,5-cyclooctadiene)hydridoiridium", "formula": "C8H13Ir", "spin": "singlet", "spins_tried": ["singlet", "triplet"], "starts_relaxed": {"by the learned potential": 46, "by DFT, until clearly higher": 3}, "in_PBE0-D3(BJ)": {"bonds_to_the_centre": [{"ligand": "H", "count": 1, "distances_Å": {"Ir–H": 1.63}, "bond_order": 0.69, "relaxed_force_constant_N_per_m": 239, "ligand's_intrinsic_charge_e": -0.3}, {"ligand": "cod", "count": 1, "binds": "by 4 of its 4 possible donor atoms", "distances_Å": {"Ir–C": [2.034, 2.036, 2.142, 2.17]}, "sum_of_those_bonds'_orders": 2.44, "ligand's_intrinsic_charge_e": -0.18}], "angles_degrees": {"H–Ir–cod": [136]}, "centre's_charge_e": {"intrinsic": 0.48, "Bader": 0.39}, "dipole_moment_D": 1.94, "highest_filled_level_eV": -5.77, "orbital_gap_eV": 4.04, "zero_point_energy_kJ_per_mol": 500.0, "entropy_at_298_K_J_per_mol_K": 384, "strongest_harmonic_infrared_bands_[cm⁻¹,km/mol]": [[2064, 292], [3022, 75], [3067, 66], [3105, 50], [3128, 44]], "atoms_Å": "Ir 0.000 0.000 0.000; H -0.891 0.044 -1.364; C 0.561 1.829 2.297; C 0.890 2.667 1.054; C 0.480 1.966 -0.230; C 1.383 1.125 -0.980; C 2.792 0.808 -0.557; C 2.893 0.365 0.911; C 1.637 -0.329 1.386; C 0.589 0.345 2.030; H 1.239 2.091 3.118; H -0.444 2.082 2.640; H 1.957 2.898 1.015; H 0.377 3.627 1.121; H -0.281 2.487 -0.806; H 1.235 1.092 -2.056; H 3.149 0.000 -1.201; H 3.452 1.664 -0.748; H 3.098 1.224 1.553; H 3.746 -0.305 1.026; H 1.723 -1.399 1.566; H -0.053 -0.251 2.680"}}, {"species": "SiH3Cl", "name": "chlorosilane", "formula": "H3ClSi", "spin": "singlet", "starts_relaxed": {"by the learned potential": 16, "by DFT, until clearly higher": 3}, "in_PBE0-D3(BJ)": {"bonds_to_the_centre": [{"ligand": "H", "count": 3, "distances_Å": {"Si–H": 1.48}, "bond_order": 0.94, "relaxed_force_constant_N_per_m": 290, "ligand's_intrinsic_charge_e": -0.12}, {"ligand": "Cl", "count": 1, "distances_Å": {"Si–Cl": 2.055}, "bond_order": 0.91, "relaxed_force_constant_N_per_m": 284, "ligand's_intrinsic_charge_e": -0.34}], "angles_degrees": {"Cl–Si–H": [108], "H–Si–H": [110]}, "centre's_charge_e": {"intrinsic": 0.7, "Bader": 2.76}, "dipole_moment_D": 1.29, "highest_filled_level_eV": -9.04, "orbital_gap_eV": 8.58, "zero_point_energy_kJ_per_mol": 68.4, "entropy_at_298_K_J_per_mol_K": 251, "strongest_harmonic_infrared_bands_[cm⁻¹,km/mol]": [[548, 68], [654, 44], [940, 341], [2242, 52], [2255, 182]], "atoms_Å": "Si 0.000 0.000 0.000; H 1.077 -0.801 -0.624; H 0.398 1.422 0.091; H -0.330 -0.532 1.341; Cl -1.676 -0.131 -1.182"}}], "run_times": ["search over shapes, conformers and spins, with the learned potential OrbMol-v2, 4 runs (5 to 22 atoms): 10 to 147 s each on 4 vCPUs (AMD EPYC).", "PBE0-D3(BJ) relaxations and vibrations, in the DFT code (22 atoms): 325 s on 16 vCPUs (AMD EPYC).", "single points in four functionals, with PBE0's charges and bond orders, in the DFT code (22 atoms): 373 s on 16 vCPUs (AMD EPYC).", "PBE0-D3(BJ) relaxations and vibrations, in the DFT code, 2 runs (5 atoms): 10 to 22 s each on 4 vCPUs (AMD EPYC).", "single points in four functionals, with PBE0's charges and bond orders, in the DFT code, 2 runs (5 atoms): 12 s each on 4 vCPUs (AMD EPYC).", "PBE0-D3(BJ) relaxations and vibrations, in the DFT code (22 atoms): 439 s on 8 vCPUs (AMD EPYC).", "single points in four functionals, with PBE0's charges and bond orders, in the DFT code (22 atoms): 618 s on 8 vCPUs (AMD EPYC).", "PBE0 single points without and with spin–orbit coupling, in the DFT code, 2 runs (22 atoms): 22 to 30 s each on 8 vCPUs (AMD EPYC).", "CCSD(T) in a triple-zeta basis, and MP2 in a quadruple-zeta one, in the DFT code, 2 runs (22 atoms): 25 to 41 s each on one H200.", "PBE0 single points without and with spin–orbit coupling, in the DFT code, 2 runs (5 atoms): 2 to 4 s each on 4 vCPUs (AMD EPYC).", "CCSD(T) in a triple-zeta basis, and MP2 in a quadruple-zeta one, in the DFT code, 2 runs (5 atoms): 5 to 6 s each on 4 vCPUs (AMD EPYC).", "search for the saddle point, with the learned potential OrbMol-v2 (27 atoms): 1,375 s on 4 vCPUs (AMD EPYC)."]}